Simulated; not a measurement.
{"what": "Modifying a surface, as before an etch: N replaced by O, on bare TiN(100)", "coverage": "1 exchange in the cell, which is 1.4 per nm², or 1/8 for each (1×1) cell of the unreconstructed face", "series": "The coverage changes, through 1, 2, 4, 6 and 8 in the cell.", "method": "Plane-wave PAW DFT in our DFT code, with a smooth cutoff centred on 570 eV, a shifted 4×4 mesh, a dipole correction, and Gaussian smearing of 0.2 eV, extrapolated to zero. Slabs and gases were relaxed in r²SCAN+rVV10. RPBE and rev-vdW-DF2 are single points on the r²SCAN+rVV10 structures and lattice, and of those only rev-vdW-DF2 has dispersion. The cell keeps the untreated lattice, so a modified layer can be strained. Energies have no zero-point, thermal or spin–orbit terms, and none is a barrier. Each slab's energy had a search for lower electronic states, spin-polarised ones included. Each gas is the lowest of a few shapes, in each functional's own lowest spin, which needn't be the measured ground state.", "starting_surface": "Ti₃₂N₃₂, over 71.4 Å². The slab was cut from the bulk crystal, with 4 atomic layers. The lowest 2 are held at the bulk's places.", "search": "Basin hopping with short anneals, on the learned potentials PET-MAD-XS and PET-MAD-S (1.6), which have no spin, tried 6,695 structures, with the added atoms on the surface, in its bonds and beneath it. The surface's own atoms could move, but none was added or lost beyond the exchange, which fixes only the net composition. A structure didn't count if a molecule had come off, if two like added atoms had bonded, if one lay among the held atoms, or if it stood over 6 Å above the starting top. DFT calculated 2 of them and relaxed 2, with PET-MAD-S choosing the optimiser's steps. DFT ranked them without spin, apart from the few that had a search for lower states. The lowest in this cell needn't be the real surface's form, nor one that it can reach.", "known_errors": "This surface's values haven't been checked against measurements. On elemental metals, r²SCAN+rVV10 overbound 14 measured adatoms by a mean 12% of their bonds (0.41 eV), and RPBE erred by 5%. Against nine measured enthalpies of reactions among main-group gases, the bare electronic energies were off by a mean 2% (0.16 eV) in r²SCAN+rVV10, 8% in RPBE, 5% in rev-vdW-DF2 and 2% in HSE06. Against four of tungsten's fluorides, which also lack spin–orbit coupling, r²SCAN+rVV10 overbound by a mean 7% (0.9 eV). Removal energies haven't been checked against measurements, and aren't etch rates. They can jump by several eV between coverages, with how well the hole heals. Of about 1,600 whose remaining atoms another calculation also reached, a fifth were over 10% lower with the rest in its lowest known form. RPBE's removal energies can be far below the others'. In one test each on Si, TiN and HfO₂, relaxing the slabs in RPBE at its own volume raised them by 1, 5 and 19% (up to 0.65 eV), which closed under a fifth of that difference. A second search, twice as hard and from another seed, ended over 0.05 eV a cell above or below the first in 3 of 78 plain overlayers, and in 33 of 76 rebuilt layers. Those 33 differed by a median 3% of the mean reaction energy (0.04 eV), and four by over 10%. On the same structures and one k-point, VASP differed from our DFT code by a mean 0.7% in both 173 reaction energies (0.01 eV) and 100 removal energies (0.03 eV). We relaxed six structures on this face again in r²SCAN+rVV10, on a slab with two more free layers. That raised their mean reaction energies by 1 to 5% (0.05 to 0.13 eV), and moved their changes of the work function by at most 4%.", "lowest_structure_in_r²SCAN+rVV10": "The added atoms lie on the surface, and break none of its back bonds.", "reaction_energies_eV (negative is downhill)": [{"reaction": "N(surface) + H₂O(g) + 1/2 H₂(g) → O(surface) + NH₃(g)", "mean_from_the_starting_surface": {"r²SCAN+rVV10": -0.59, "RPBE": -0.53, "rev-vdW-DF2": -0.57}, "methods_on_its_sign": "they agree"}, {"reaction": "N(surface) + 1/2 O₂(g) → O(surface) + 1/2 N₂(g)", "mean_from_the_starting_surface": {"r²SCAN+rVV10": -2.08, "RPBE": -2.09, "rev-vdW-DF2": -2.15}, "methods_on_its_sign": "they agree"}], "taking_off_an_atom": {"about": "The energy to take one atom of the surface into the gas, alone or with ligands from within 5 Å. PET-MAD-S ranked up to 12 unlike atoms that have enough within that reach, mostly with only their own and the nearest others, and DFT relaxed what the easiest of those left behind. That had no further search, so each value is an upper bound on its reaction's energy in this cell. A lone atom was taken from a modified site. Bonds and moves are net changes, since a like atom can drop into the hole. Only these products were tried.", "from_this_surface": [{"leaves_as": "Ti(g)", "its_unpaired_electrons_in_r²SCAN+rVV10": 4, "energy_eV": {"r²SCAN+rVV10": 7.92, "RPBE": 7.48, "rev-vdW-DF2": 8.59}, "methods_on_the_sign": "they agree", "bonds_cut": {"Ti–N": 4, "Ti–O": 1}, "atoms_tried": 1, "largest_move_of_the_rest_Å": 0.16}, {"leaves_as": "NO(g)", "its_unpaired_electrons_in_r²SCAN+rVV10": 1, "energy_eV": {"r²SCAN+rVV10": 10.19, "RPBE": 8.35, "rev-vdW-DF2": 9.72}, "methods_on_the_sign": "they agree", "bonds_cut": {"Ti–N": 5, "Ti–O": 5}, "its_ligands": "It had none of its 1 ligand, and took 1 from other atoms.", "atoms_tried": 2, "largest_move_of_the_rest_Å": 0.13}], "from_the_starting_surface": [{"leaves_as": "Ti(g)", "its_unpaired_electrons_in_r²SCAN+rVV10": 4, "energy_eV": {"r²SCAN+rVV10": 8.52, "RPBE": 8.07, "rev-vdW-DF2": 9.17}, "methods_on_the_sign": "they agree", "bonds_cut": {"Ti–N": 5}, "atoms_tried": 1, "largest_move_of_the_rest_Å": 0.13}]}, "the_modified_layer": {"about": "All in r²SCAN+rVV10, as means over each group. For the surface's own atoms, two numbers are the values before and after the modification. Bonds are judged by distance. A back bond joins two of the starting surface's atoms, other than H and terminal groups, and counts as broken once it's 25% longer or another atom has gone into it. ICOHP (more negative for a stronger covalent bond, and not a bond energy) and the bond order ICOBI come from our DFT code's own, still provisional projection, and compare only between bonds of the same elements. Bader's charges are left out where their basins are in doubt. Löwdin's depend on the projection, and show only trends.", "added_atoms": [{"atoms": "1 O, bonded to 5 Ti", "height_over_those_Å": 0.52, "Bader_charge_e": -1.44, "Löwdin_charge_e": -0.86, "O–Ti": {"length_Å": 2.207, "range_Å": [2.16, 2.22], "ICOHP_eV": -2.35, "ICOBI": 0.31}}], "lowest_and_highest_added_atom_over_the_starting_top_Å": [-0.05, -0.05], "mean_distance_to_the_nearest_like_added_atom_Å": {"O": 8.45}, "the_surface's_atoms": [{"atoms": "5 Ti, bonded to 1 O of the added atoms", "rise_Å": -0.01, "Bader_charge_e": [1.83, 1.82], "change_of_Löwdin_charge_e": 0.01, "back_bonds_an_atom": {"before": 5.2, "kept": 4.2, "lost_in_the_exchange": 1.0}, "kept_back_bonds": {"to": "N", "length_Å": [2.091, 2.066], "ICOHP_eV": [-3.45, -3.67], "ICOBI": [0.548, 0.588]}}], "broken_back_bonds_in_the_cell": 0}, "levels_eV": {"work_function_before_and_after": {"r²SCAN+rVV10": [2.8, 2.71], "RPBE": [2.63, 2.54], "rev-vdW-DF2": [3.19, 3.11]}, "its_change": {"r²SCAN+rVV10": -0.1, "RPBE": -0.09, "rev-vdW-DF2": -0.07}}, "other_structures": {"others_that_r²SCAN+rVV10_relaxed_to_within_0.01_to_0.2_eV_a_cell": 0, "some_with_other_sites_or_bonds (which needn't be the next lowest)": [{"r²SCAN+rVV10_energy_above_this_one_eV_a_cell": 0.77, "added_atoms": "1 O bonded to 6 Ti, with at least one of those over 0.6 Å above it. Broken bonds of the surface's own: 0."}]}, "structure": {"about": "Relaxed in r²SCAN+rVV10, in Cartesian Å, and without its 32 deepest atoms.", "cell": [[8.449, 0.0, 0.0], [0.0, 8.449, 0.0], [0.0, 0.0, 26.0]], "added": ["O 6.34 0.00 8.34"], "others": ["N 6.34 4.22 8.40", "N 2.11 0.00 8.40", "N 4.24 2.10 8.40", "N 8.43 2.10 8.40", "N 8.43 6.35 8.40", "N 4.24 6.35 8.40", "N 2.11 4.22 8.39", "Ti 6.34 6.23 8.23", "Ti 0.10 0.00 8.23", "Ti 4.12 0.00 8.23", "Ti 6.34 2.22 8.23", "Ti 0.03 4.22 8.23", "Ti 2.11 6.31 8.23", "Ti 2.11 2.14 8.23", "Ti 4.20 4.22 8.23", "N 8.45 0.00 6.24", "N 6.34 6.34 6.24", "N 4.23 0.00 6.24", "N 6.34 2.11 6.24", "N 0.00 4.22 6.23", "N 2.11 6.33 6.23", "N 2.11 2.12 6.23", "N 4.22 4.22 6.23", "Ti 6.34 4.22 6.23", "Ti 2.11 0.00 6.23", "Ti 8.44 6.35 6.22", "Ti 4.24 6.35 6.22", "Ti 4.24 2.10 6.22", "Ti 8.44 2.10 6.22", "Ti 2.11 4.22 6.20", "Ti 6.34 0.00 6.17"]}, "run_times": ["r²SCAN+rVV10 relaxation of the starting surface in our DFT code, with other functionals' single points (64 atoms): 906 s on 16 vCPUs (AMD EPYC).", "r²SCAN+rVV10 relaxations of a gas in our DFT code, with other functionals' single points, 7 runs (1 to 4 atoms): 29 to 800 s each on 8 vCPUs (AMD EPYC).", "relaxations with the treatment undone, on the learned potential PET-MAD-S (1.6): 45 s on 32 vCPUs (AMD EPYC).", "r²SCAN+rVV10 relaxations of the surfaces that products leave behind, in our DFT code, with other functionals' single points, 2 runs (62 to 63 atoms): 399 to 1,439 s each on 32 vCPUs (AMD EPYC).", "basin hopping on the learned potentials PET-MAD-XS and PET-MAD-S (1.6), 2 runs (64 atoms): 518 to 780 s each on 16 vCPUs (AMD EPYC, Intel Xeon).", "r²SCAN+rVV10 relaxations of a coverage's candidates in our DFT code, with other functionals' single points (64 atoms): 1,372 s on 32 vCPUs (AMD EPYC)."]}